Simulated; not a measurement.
{"film": "Ni", "face": "Ni(111)", "precursor": "NiCp(NO)", "co_reactants": ["chd"], "abbreviations": {"chd": "1,3-cyclohexadiene, C6H8", "CpH": "cyclopentadiene, C5H6", "Cp": "cyclopentadienyl, C5H5", "C6H6": "benzene, C6H6"}, "about": "A calculated cycle of thermal atomic layer deposition (ALD), in growth on one face of the film itself, so it says nothing of nucleation on another material. Its values are calculated, and use a measurement only where they say so. The precursor and the process may never have been tried, and volatility wasn't calculated. * marks an adsorbed species, (g) a gas and (s) a solid. Formulas show which atoms are joined, and no multiple bonds.", "caveat": "In rev-vdW-DF2's tests of this slab with Cl, CO and an adatom, a finer k-mesh than the energies' moved an energy of adsorption by up to 0.01 eV (0.8%), a wider cell (where the site was the same) by 0.007 eV (0.4%), and more held layers by 0.01 eV (0.6%), where the percentages are of those energies' mean size. r²SCAN+rVV10 makes the clean slab a stronger magnet than rev-vdW-DF2 does (0.81 μB an atom against 0.65), and can stand apart on it: counted from CH₄ and H₂, it puts a C atom 0.48 eV higher, against at most 0.13 on the pure metals without spin.", "series": ["Thermal ALD on Ni(111) with chd, in which the metal's precursor changes", "Thermal ALD on Ni(111) from NiCp(NO), in which the co-reactant changes", "Thermal ALD from NiCp(NO) and chd, in which the film or its face changes"], "conditions": "NiCp(NO) at 10 Pa for 2 s, then chd at 100 Pa for 10 s, each followed by 5 s in vacuum.", "method": {"slab": "The slab was cut from the crystal at rev-vdW-DF2's lattice (a = 3.497 Å), and is 6.1 Å thick, with its lowest 50% of atoms held. It's a magnet in rev-vdW-DF2, with up to 0.7 μB on an atom, and the learned potentials that proposed its structures take no spin.", "dft": "Plane-wave PAW DFT in our DFT code. Each adsorbed fragment and each step was calculated alone on a slab about 11 to 14 Å wide. Learned potentials proposed poses and paths, and rev-vdW-DF2 gave the structures and the adsorbates' harmonic vibrations. r²SCAN+rVV10, optB88-vdW and RPBE are single points on those. optB88-vdW is close kin to rev-vdW-DF2, so their agreement shows little. RPBE has no dispersion, and can leave a molecule unbound on those structures, which acts as a false barrier to its landing, so its kinetics means little for bulky precursors.", "network": "The steps were listed by rule: the loss of each ligand, the scissions of small fragments, chosen transfers of H and of ligands, and the ways to volatile products. A step outside that list may be faster. A metal complex or silane that any of our cycles doses is taken only in the pose in which it lands, even where a step makes it on the face. Some have a form that is lower by 0.2 to about 2 eV, so such a step can be far too slow. A larger ligand breaks down only by the one or two routes that a rough search with the learned potential PET-MAD found easiest, and takes H in one order. That choice matters: for one Ru precursor, adding other cycles' carbon fragments cut the growth 7 to 600 times, and the precursor's own deposition thousands of times.", "rates": "Harmonic transition-state theory, on the adsorbates' own modes less a saddle's lowest, with those under 50 cm⁻¹ raised to that, and ideal gases with their full entropy. There's no tunnelling, and equivalent paths count once. Diffusion and a molecule's landing in its adsorbed state are assumed to have no barrier. An atom joins or leaves a solid, with no barrier, as a bare adatom. On a flat face a lone one usually lies well above the solid, so the last ligand may leave more easily at a real step or island. A metal atom can also do so with one of the face's O, as at a kink, and in a further run with one halogen. Either can give etching, which may or may not be real. Where DFT's layers of a compound film's own elements, or of Al or Zn, gather into islands, atoms also pass straight between those and the solids, which can speed etching as well as growth, though a step's values are a lone adatom's. Other atoms first have to leave theirs.", "simulation": "Our own mean-field rate equations, with 15 sites a nm² and nothing fitted to measurements, ran from the clean face for up to 100 cycles. Residues can go on building up for thousands, so even a growth that isn't marked as still changing may later fall, or stop. By-products never return, one with a metal, Si or B but no C or H leaves no faster than its vapour pressure in that functional allows (where it isn't also a reactant, and the calculated solids and 100 Pa of O2 can make it up; RPBE's is often many powers of ten above the others', and can give false etching), and the face keeps its structure. In a cycle, residues stay on top and block the face, and a solid that their chemical potentials favour is only noted. The precursor was also run by itself, on the steps that all its cycles on this face share, and once more with its metal's carbides, nitrides, oxides and phosphides free to grow and one atomic layer of the film within reach. Any carbon of its own can also become graphite, with no barrier, in a third such run, and in no other. In those three its own O, and its N except on a nitride, are crowded as its other fragments are. No other solid has a surface of its own, so the model can miss the growth of an oxide that ends a real window. The cycles ended sooner only where they repeated exactly, or were very slow to integrate. Any others are marked as still changing if their deposit varied by over 5% plus 0.005 atoms a nm² in the last 30, unless they swing. A swing's mean can depend on the time steps. Bare foreign adatoms that are under 1e-20 a site name no solid, unless the face also holds islands of them, or bare carbon chains.", "crowding": "A fragment's binding weakens as in DFT's layers of it, or of one with the same two or more atoms other than H, and steeply beyond the densest, which a small cell can make too sharp for a large ligand. Any other, and NH3, is raised by the layer's spreading pressure times its van der Waals footprint, and if it's volatile by at most its binding. Any attraction in DFT's layers is left out, unless single atoms gather into islands. A gas with a calculated vapour pressure counts as volatile above 1e-4 Pa, a sharp switch that can itself start or stop the growth. Only this cycle's own layers lend their curves, so another cycle on this face may crowd the same fragment differently. A molecule that may lie on top of the layer takes almost no room, so one that evaporates slowly can pile up past a layer. A metal complex's saddle is raised as its reactants are, and any other by the mean of its two sides. There are no hydrogen bonds between unlike species, so NH3 and H2O are hindered too much. In 5678 of our rev-vdW-DF2 calculations of a fragment or a saddle in a layer of another, made after this rule was chosen, the mean rise was 0.52 eV, and 0.80 eV by this rule, whose mean error was 0.50 eV (77% of the rises' mean size). 40% of those layers were of O, CO, Cl or F, and 75% on pure metals. A full layer can jam, since a step's products need their whole size in it, which can give a false lack of growth. Growth can be very sensitive to those sizes: making one residue 7% smaller cut one cycle's a hundredfold, and giving fragments that differ only in H their own sizes, in place of one, moved some onsets by over 200 K, in several functionals alike. The model also assumes that H crowds only H, that bare metal atoms crowd only each other, that a co-reactant's own O, N, halogen, Si, B, Al or Zn species crowd only each other (but for O beside a halide or oxide precursor), and that all the rest crowd each other. In DFT's layers those groups do crowd each other. The assumption stands in for a real layer's defects and for reactions on top of it, so the groups' amounts can add up to more than a real face holds. One further run has a single group. Where a layer was calculated in two cells, and its lone fragment binds more strongly in the wider one than in the narrower, that gain is left out, as is any smaller repulsion."}, "checks_against_measurements": ["This model missed our pass mark against published processes (70% of each outcome right, and temperatures within 50 K, better than guessing their median and 75% in order). So did an earlier version, whose cases guided its changes. It ran at its own doses, on flat faces, and is fitted to no case, but wasn't built blind to any. Growth counted, self-limited or not, at any temperature that the paper tried, unless one foreign solid stayed favoured. The figures are rev-vdW-DF2's. Its new cases are too few for a pass. Of 6 processes that grew the metal, it grew it in 3, but all of those are just old cases with one more dose. In 6 that grew an oxide or a nitride, it grew no metal, but nothing else either. For 7 precursors, its temperatures of decomposition were a mean 219 K from the published ones (42% of the absolute temperature; +162 K with its sign), or 120 K (23%; +40 K) if their carbon can become graphite, against 85 K for guessing their median. Many of the published ones are only upper bounds, and one is disputed. On the old cases, which are no test of the changes, it grew the metal in 19 of the 24 that did (RPBE in 4, and rev-vdW-DF2 in 2 if every adsorbate crowds every other), and wrongly in 3 of the 11 that didn't. It was off by 78 K (16%; +58 K) in 18 lowest reported temperatures of growth, against 47 K for guessing, and by 267 K (50%; +255 K) in 8 of decomposition, or 126 K (24%; +37 K) with graphite, against 86 K. Temperatures outside 50 to 650 °C count as those ends, and without graphite 9 of the 15 precursors didn't decompose below 650 °C. Most of the processes that grew the metal burn the ligands of Ru, Rh or Ir, and none confirms the model's growth from a chloride, or of a silicide or an aluminide.", "The model also missed our pass mark on published processes for Co, Cu, Ni, Pt, W and four nitrides, with no silicide or aluminide among them. They were listed beforehand, but the model was then changed after runs on closely related cycles, and a few weren't calculated. In rev-vdW-DF2 it grew the metal in 13 of 15 that did (7 if every adsorbate crowds every other, and 4 in RPBE), though two of those were only a Cu precursor's own decomposition. The count stayed at 13 until more of nitrogen's steps were added, which made it 14, but that came after these results had been seen, so the gain is no test. It grew the metal in just 2 of 12 more that had been set aside as poorer tests. It grew a conducting nitride in 2 of 10 that did, and only from 450 °C. Of 28 that gave an oxide, another nitride or nothing, it wrongly grew the conductor in 11 (4 with that crowding), and nothing in 14. With O₂ or O₃ as the only co-reactant, all 12 processes of Co, Cu, Ni and W really gave oxides, but it gave the metal in 7. It was off by a mean 122 K (23% of the absolute temperature; +89 K with its sign) in 11 lowest reported temperatures of growth, most of all on the nitrides, against 79 K for guessing their median. In 11 temperatures of decomposition, many only bounds and none on Cu or Ni, it was off by 264 K (51%; +264 K), or 135 K (26%; +84 K) with graphite, against 66 K. Those figures count as 650 °C the 2 that didn't grow below that, and the 7 that didn't decompose (1 with graphite).", "Against the tabulated enthalpies of 26 whole reactions of 12 precursors (halides, carbonyls and RuO₄), for each molecule of precursor, the mean absolute error was 1.57 eV (47% of the mean size) in rev-vdW-DF2, 1.59 (47%) in r²SCAN+rVV10, 1.94 (57%) in optB88-vdW and 1.76 (52%) in RPBE. Every one was too far uphill in every method, so the methods' spread doesn't show this error. VASP repeated three of them in all but RPBE, and was a further 0.05 to 0.36 eV uphill (2% to 13% of the error). In rev-vdW-DF2, 93 differences between them of over 0.3 eV (5.1 on average) were 15% off, and 95% had the right sign. So rev-vdW-DF2 missed our pass mark (0.5 eV and 15%). For 3 that burn two precursors' ligands, the mean absolute error was 5.53 eV (8.9% of the mean size) in rev-vdW-DF2, 4.46 (7.1%) in r²SCAN+rVV10, 5.67 (9.1%) in optB88-vdW and 4.88 (7.8%) in RPBE. So rev-vdW-DF2 missed our pass mark (the same).", "Against 15 barriers of small molecules on Ru, Rh, Ir and NiAl, derived from measurements (three are those of functionals that match molecular beams, one of them RPBE), the mean absolute error was 0.41 eV (46% of the mean size) in rev-vdW-DF2, 0.50 (55%) in r²SCAN+rVV10, 0.35 (39%) in optB88-vdW and 0.16 (18%) in RPBE. On average rev-vdW-DF2 put the 7 from the gas 0.56 eV (77%) too low, the 5 splittings on the surface 0.29 eV (31%) too low and the 3 recombinations 0.28 eV (22%) too high. In rev-vdW-DF2, 29 differences between them of over 0.2 eV (0.87 on average) were 58% off, and 86% had the right sign. So rev-vdW-DF2 missed our pass mark (0.2 eV and 25%, with differences under 50% off and 85% right in sign). RPBE met it. Trends between faces are barely tested. No measured case had a halogen, a precursor or a large ligand, or was on Mo or a silicide.", "Against 9 binding energies of H, O and small molecules on Ru, Rh and Ir, derived from measurements, the mean absolute error was 0.33 eV (29% of the mean size) in rev-vdW-DF2, 0.49 (43%) in r²SCAN+rVV10, 0.33 (29%) in optB88-vdW and 0.29 (25%) in RPBE. In rev-vdW-DF2, all of them were too strong. RPBE's error is mostly that of NH₃ and two alkanes, which it binds too weakly or not at all. In rev-vdW-DF2, 7 differences between them of over 0.2 eV (0.61 on average) were 25% off, and 100% had the right sign. So rev-vdW-DF2 missed our pass mark (0.2 eV and 25%, with differences under 50% off and 85% right in sign). Trends between faces are barely tested. No measured case had a halogen, a precursor or a large ligand, or was on Mo or a compound."], "this_network": {"fragments": 90, "steps": {"with a saddle": 120, "with an estimated top": 2}, "layers": 18}, "how_steps_are_given": "Each functional's list is the reaction energy and the barrier (electronic, in eV), and log10 of the rate constant per second at 200, 300 and 400 °C. All are for the bare face, and count from reactants that lie apart, so crowding changes them. A rate is the constant times each reactant's coverage, and a landing's is for one site at its dose's pressure. The bonds and the prefactor are rev-vdW-DF2's, and the prefactor goes with the electronic barrier at 300 °C. The lists of fastest steps rank only scissions, chosen transfers and desorption, and not additions or most other reverse steps, which may be faster.", "cycle": {"simulation": "rev-vdW-DF2's at 225 °C", "outcome": "self-limited growth", "its last cycle's balance for each Ni atom, to two figures, without traces but with side reactions, which an endless supply of gas can make huge": "NiCp(NO)(g) + 5.8e+07 chd(g) → Ni(s) + 8.7 cyclo[CH2CH2CH2CH2CHCH](g) + 5.8e+07 C6H6(g) + 0.92 CpH(g) + 5.8e+07 H2(g) + 0.26 N2(g) + 0.12 NO(g) + 0.35 NH3(g) + 0.88 H2O(g)", "route": "One closed route along that cycle's net flows, for one unit of Ni. Others run beside it, so its net reaction needn't be the balance.", "net": {"reaction": "NiCp(NO)(g) + 3/2 chd(g) → Ni(s) + 3/2 C6H6(g) + CpH(g) + 1/2 N2(g) + H2O(g)", "electronic energy, and free energy at 200, 300 and 400 °C with each gas at 1 bar, in eV": {"rev-vdW-DF2": [-2.63, -3.7, -3.91, -4.11], "r²SCAN+rVV10": [-2.83, -3.9, -4.1, -4.31], "optB88-vdW": [-2.72, -3.79, -3.99, -4.2], "RPBE": [-2.68, -3.76, -3.96, -4.17]}, "agreement": "The functionals agree on the sign at 300 °C, where they differ by up to 0.19 eV, or 5% of its mean size.", "by_other_methods": {"about": "Enthalpy at 298 K, partly from measurement. The gases and the solid's free atoms are in each method, in Gaussians, with rev-vdW-DF2's vibrations. The atoms condense by their elements' measured enthalpies of sublimation (CRC Handbook, 2000), and a compound forms from its elements in rev-vdW-DF2. It has no spin–orbit coupling, whose lowering of a heavy atom would put deposition further downhill. No rate or simulation uses it. Against the tabulated enthalpies of 12 reductions of gaseous halides and oxides by H₂, the mean absolute error was 0.46 eV (20% of the mean size) in ωB97M-V, 0.55 (23%) in ωB97M(2) and 0.35 (15%) in CCSD(T). So ωB97M-V missed our pass mark (0.5 eV and 15%). On the 26 reactions by which the slabs' methods were checked, the mean absolute error was 0.72 eV (21% of the mean size) in ωB97M-V, 0.85 (25%) in ωB97M(2) and 0.32 (9.4%) in CCSD(T). On the 3 that burn ligands, the mean absolute error was 1.68 eV (2.7% of the mean size) in ωB97M-V, 1.68 (2.7%) in ωB97M(2) and 0.32 (2.1%) in CCSD(T) (on the 1 that gave a value). No scored case had Rh or Ir. The double hybrid ωB97M(2) can break down on Ni and Co complexes: it gives 4.0 eV for Ni(CO)4 → Ni + 4 CO, over twice CCSD(T)'s 1.9. No scored case had Co.", "enthalpy_at_25_°C_eV": {"CCSD(T)": -2.96, "ωB97M-V": -4.36, "ωB97M(2)": -2.53}}}, "doses": [{"dose": "NiCp(NO)", "sum": "NiCp(NO)(g) + N* → Ni(s) + 3/4 CpH(g) + 1/4 CCHCCHC* + 1/2 N2(g) + NO*", "steps": [{"step": "NiCp(NO)(g) → NiCp(NO)*", "rev-vdW-DF2": [-2.17, 0.0, 3.8, 3.8, 3.7], "r²SCAN+rVV10": [-2.57, 0.0, 3.8, 3.8, 3.7], "optB88-vdW": [-2.23, 0.0, 3.8, 3.8, 3.7], "RPBE": [-0.56, 0.0, 3.8, 3.8, 3.6]}, {"step": "NiCp(NO)* → Ni(Cp)* + NO*", "rev-vdW-DF2": [-0.26, 0.44, 8.9, 9.7, 10.3], "r²SCAN+rVV10": [-0.06, 0.52, 8.1, 9.1, 9.7], "optB88-vdW": [-0.25, 0.44, 8.9, 9.7, 10.3], "RPBE": [-0.53, 0.38, 9.6, 10.3, 10.8], "bonds_at_the_saddle": "Ni–N 2.29 Å", "log10_prefactor": 13.6}, {"step": "Ni(Cp)* → Ni* + (Cp)*", "rev-vdW-DF2": [0.13, 0.41, 8.2, 8.8, 9.2], "r²SCAN+rVV10": [0.18, 0.49, 7.2, 8.0, 8.6], "optB88-vdW": [0.22, 0.5, 7.1, 7.9, 8.5], "RPBE": [0.79, 1.14, 0.3, 2.3, 3.7], "bonds_at_the_saddle": "Ni–C 2.63 Å", "log10_prefactor": 12.3}, {"step": "(Cp)* → CHCHCHCHCH*", "times": "1/4", "rev-vdW-DF2": [0.52, 0.9, 3.6, 5.2, 6.3], "r²SCAN+rVV10": [0.49, 0.91, 3.6, 5.1, 6.3], "optB88-vdW": [0.61, 0.97, 2.9, 4.6, 5.8], "RPBE": [0.7, 1.02, 2.4, 4.2, 5.4], "bonds_at_the_saddle": "C–C 2.04 Å", "log10_prefactor": 13.2}, {"step": "CHCHCHCHCH* → CHCHCCHCH* + H*", "times": "1/4", "rev-vdW-DF2": [-0.2, 0.35, 10.6, 11.0, 11.4], "r²SCAN+rVV10": [-0.29, 0.24, 11.8, 12.1, 12.2], "optB88-vdW": [-0.19, 0.39, 10.2, 10.7, 11.1], "RPBE": [-0.16, 0.39, 10.1, 10.7, 11.1], "bonds_at_the_saddle": "C–H 1.65 Å", "log10_prefactor": 14.1}, {"step": "CHCHCCHCH* → CHCHCCHC* + H*", "times": "1/4", "rev-vdW-DF2": [0.1, 0.72, 6.6, 7.8, 8.6], "r²SCAN+rVV10": [0.14, 0.75, 6.3, 7.5, 8.4], "optB88-vdW": [0.15, 0.77, 6.0, 7.3, 8.2], "RPBE": [0.17, 0.8, 5.7, 7.0, 7.9], "bonds_at_the_saddle": "C–H 1.79 Å", "log10_prefactor": 14.1}, {"step": "CHCHCCHC* → CCHCCHC* + H*", "times": "1/4", "rev-vdW-DF2": [0.12, 0.75, 6.4, 7.6, 8.4], "r²SCAN+rVV10": [0.19, 0.8, 5.8, 7.1, 8.0], "optB88-vdW": [0.17, 0.81, 5.8, 7.1, 8.0], "RPBE": [0.2, 0.84, 5.4, 6.8, 7.8], "bonds_at_the_saddle": "C–H 1.80 Å", "log10_prefactor": 14.2}, {"step": "(Cp)* + H* → CpH*", "times": "3/4", "rev-vdW-DF2": [0.65, 0.91, 3.4, 5.1, 6.3], "r²SCAN+rVV10": [0.73, 0.94, 3.2, 4.9, 6.1], "optB88-vdW": [0.58, 0.95, 3.0, 4.8, 6.0], "RPBE": [0.52, 0.9, 3.5, 5.2, 6.4], "bonds_at_the_saddle": "C–H 1.42 Å", "log10_prefactor": 13.1}, {"step": "CpH* → CpH(g)", "times": "3/4", "rev-vdW-DF2": [1.73, 1.73, -0.6, 2.6, 4.7], "r²SCAN+rVV10": [1.86, 1.86, -1.9, 1.4, 3.8], "optB88-vdW": [1.64, 1.64, 0.4, 3.3, 5.4], "RPBE": [0.25, 0.25, 13.0, 13.1, 13.1], "log10_prefactor": 17.7}, {"step": "2 N* → N2*", "times": "1/2", "rev-vdW-DF2": [0.0, 1.95, -6.9, -3.3, -0.8], "r²SCAN+rVV10": [-0.1, 2.0, -7.4, -3.7, -1.1], "optB88-vdW": [-0.09, 1.96, -7.0, -3.4, -0.8], "RPBE": [-0.5, 1.91, -6.5, -2.9, -0.5], "bonds_at_the_saddle": "N–N 1.73 Å", "log10_prefactor": 13.9}, {"step": "N2* → N2(g)", "times": "1/2", "rev-vdW-DF2": [0.53, 0.53, 10.0, 10.9, 11.4], "r²SCAN+rVV10": [9.5, 10.4, 11.0], "optB88-vdW": [0.53, 0.53, 10.0, 10.9, 11.4], "RPBE": [0.09, 0.09, 13.0, 13.1, 13.1], "log10_prefactor": 15.6}, {"step": "Ni* → Ni(s)", "reaction_energy_eV": {"rev-vdW-DF2": -1.17, "r²SCAN+rVV10": -1.26, "optB88-vdW": -1.11, "RPBE": -1.05}}]}, {"dose": "chd", "sum": "3/2 chd(g) + 1/4 CCHCCHC* + NO* → 3/2 C6H6(g) + 1/4 CpH(g) + H2O(g) + N*", "steps": [{"step": "chd(g) → chd*", "times": "3/2", "rev-vdW-DF2": [-1.8, 0.0, 5.0, 4.9, 4.9], "r²SCAN+rVV10": [-1.96, 0.0, 5.0, 4.9, 4.9], "optB88-vdW": [-1.71, 0.0, 5.0, 4.9, 4.9], "RPBE": [-0.13, 0.0, 1.4, 1.3, 1.2]}, {"step": "chd* → cyclo[CH2CHCHCHCHCH]* + H*", "times": "3/2", "rev-vdW-DF2": [-0.55, 0.15, 12.5, 12.6, 12.6], "r²SCAN+rVV10": [-0.64, 0.11, 12.8, 12.9, 12.9], "optB88-vdW": [-0.47, 0.26, 11.3, 11.6, 11.8], "RPBE": [-0.35, 0.3, 10.8, 11.2, 11.5], "bonds_at_the_saddle": "C–H 1.38 Å", "log10_prefactor": 13.8}, {"step": "cyclo[CH2CHCHCHCHCH]* → C6H6* + H*", "times": "3/2", "rev-vdW-DF2": [-0.71, 0.34, 10.5, 11.0, 11.3], "r²SCAN+rVV10": [-0.61, 0.44, 9.4, 10.1, 10.5], "optB88-vdW": [-0.66, 0.44, 9.5, 10.1, 10.6], "RPBE": [-0.56, 0.48, 9.0, 9.7, 10.3], "bonds_at_the_saddle": "C–H 1.47 Å", "log10_prefactor": 14.0}, {"step": "C6H6* → C6H6(g)", "times": "3/2", "rev-vdW-DF2": [1.79, 1.79, -2.1, 1.2, 3.5], "r²SCAN+rVV10": [1.88, 1.88, -3.1, 0.4, 2.8], "optB88-vdW": [1.63, 1.63, -0.4, 2.6, 4.7], "RPBE": [0.01, 0.01, 13.0, 13.1, 13.1], "log10_prefactor": 16.9}, {"step": "CCHCCHC* + H* → CHCHCCHC*", "times": "1/4", "rev-vdW-DF2": [-0.12, 0.63, 6.8, 8.0, 8.8], "r²SCAN+rVV10": [-0.19, 0.61, 7.0, 8.2, 9.0], "optB88-vdW": [-0.17, 0.64, 6.7, 7.9, 8.7], "RPBE": [-0.2, 0.64, 6.7, 7.9, 8.7], "bonds_at_the_saddle": "C–H 1.80 Å", "log10_prefactor": 13.5}, {"step": "CHCHCCHC* + H* → CHCHCCHCH*", "times": "1/4", "rev-vdW-DF2": [-0.1, 0.62, 6.9, 8.0, 8.9], "r²SCAN+rVV10": [-0.14, 0.61, 7.0, 8.1, 8.9], "optB88-vdW": [-0.15, 0.63, 6.8, 8.0, 8.8], "RPBE": [-0.17, 0.63, 6.7, 7.9, 8.8], "bonds_at_the_saddle": "C–H 1.79 Å", "log10_prefactor": 13.5}, {"step": "CHCHCCHCH* + H* → CHCHCHCHCH*", "times": "1/4", "rev-vdW-DF2": [0.2, 0.55, 7.3, 8.4, 9.1], "r²SCAN+rVV10": [0.29, 0.52, 7.7, 8.6, 9.3], "optB88-vdW": [0.19, 0.58, 7.0, 8.1, 8.9], "RPBE": [0.16, 0.55, 7.4, 8.4, 9.1], "bonds_at_the_saddle": "C–H 1.65 Å", "log10_prefactor": 13.3}, {"step": "CHCHCHCHCH* → (Cp)*", "times": "1/4", "rev-vdW-DF2": [-0.52, 0.38, 8.6, 9.3, 9.9], "r²SCAN+rVV10": [-0.49, 0.42, 8.2, 9.0, 9.6], "optB88-vdW": [-0.61, 0.36, 8.8, 9.5, 10.0], "RPBE": [-0.7, 0.32, 9.2, 9.9, 10.3], "bonds_at_the_saddle": "C–C 2.04 Å", "log10_prefactor": 12.7}, {"step": "(Cp)* + H* → CpH*", "times": "1/4", "values": "as above"}, {"step": "CpH* → CpH(g)", "times": "1/4", "values": "as above"}, {"step": "NO* → N* + O*", "rev-vdW-DF2": [-1.03, 1.33, -0.9, 1.5, 3.2], "r²SCAN+rVV10": [-1.31, 1.22, 0.2, 2.4, 4.0], "optB88-vdW": [-1.06, 1.3, -0.6, 1.7, 3.4], "RPBE": [-0.76, 1.55, -3.2, -0.5, 1.5], "bonds_at_the_saddle": "N–O 1.67 Å", "log10_prefactor": 13.1}, {"step": "H* + O* → OH*", "times": "2", "rev-vdW-DF2": [0.22, 1.25, 1.0, 3.3, 4.9], "r²SCAN+rVV10": [0.03, 1.3, 0.5, 2.9, 4.5], "optB88-vdW": [0.19, 1.28, 0.8, 3.1, 4.7], "RPBE": [0.18, 1.23, 1.3, 3.5, 5.1], "bonds_at_the_saddle": "O–H 1.32 Å", "log10_prefactor": 14.3}, {"step": "2 OH* → H2O* + O*", "rev-vdW-DF2": [0.25, 7.3, 8.3, 9.1], "r²SCAN+rVV10": [0.7, 0.83, 4.8, 6.2, 7.3], "optB88-vdW": [0.26, 0.58, 7.4, 8.4, 9.1], "RPBE": [-0.01, 0.44, 8.9, 9.6, 10.2], "bonds_at_the_saddle": "O–H 1.65 Å, H–O 1.02 Å", "log10_prefactor": 13.5}, {"step": "H2O* → H2O(g)", "rev-vdW-DF2": [0.44, 0.44, 10.6, 11.2, 11.6], "r²SCAN+rVV10": [9.0, 9.9, 10.5], "optB88-vdW": [0.46, 0.46, 10.4, 11.0, 11.5], "RPBE": [0.05, 0.05, 13.0, 13.1, 13.1], "log10_prefactor": 15.1}]}]}, "competing_reactions": {"fastest_steps_of_each_reactant_and_ligand": {"NiCp(NO)*": [{"step": "NiCp(NO)* → Ni(Cp)* + NO*", "values": "as above"}, {"step": "NiCp(NO)* → Ni(NO)* + (Cp)*", "note": "Its top isn't a converged saddle, but is held where a learned potential's was.", "rev-vdW-DF2": [-0.12, 6.8, 7.7, 8.4], "r²SCAN+rVV10": [-0.04, 0.76, 5.0, 6.3, 7.1], "optB88-vdW": [-0.01, 0.73, 5.3, 6.5, 7.3], "RPBE": [0.45, 1.37, -1.5, 0.9, 2.6], "log10_prefactor": 12.9}, {"step": "NiCp(NO)* → Ni(cyclo[CCHCHCHCH])(NO)* + H*", "rev-vdW-DF2": [-0.58, 0.76, 6.3, 7.5, 8.3], "r²SCAN+rVV10": [-0.47, 0.86, 5.3, 6.6, 7.6], "optB88-vdW": [-0.4, 0.89, 5.0, 6.4, 7.4], "RPBE": [0.21, 1.11, 2.7, 4.4, 5.7], "bonds_at_the_saddle": "C–H 1.61 Å", "log10_prefactor": 14.2}, {"step": "NiCp(NO)* → NiCp(NO)(g)", "rev-vdW-DF2": [2.17, 2.17, -5.4, -1.5, 1.2], "r²SCAN+rVV10": [2.57, 2.57, -9.6, -5.0, -1.7], "optB88-vdW": [2.23, 2.23, -6.1, -2.0, 0.8], "RPBE": [0.56, 0.56, 11.8, 12.7, 13.1], "log10_prefactor": 17.6}], "chd*": [{"step": "chd* → cyclo[CH2CHCHCHCHCH]* + H*", "values": "as above"}, {"step": "chd* → chd(g)", "rev-vdW-DF2": [1.8, 1.8, -1.3, 2.0, 4.3], "r²SCAN+rVV10": [1.96, 1.96, -3.0, 0.6, 3.1], "optB88-vdW": [1.71, 1.71, -0.4, 2.7, 4.9], "RPBE": [0.13, 0.13, 13.0, 13.1, 13.1], "log10_prefactor": 17.8}], "(Cp)*": [{"step": "(Cp)* → CHCHCHCHCH*", "values": "as above"}, {"step": "(Cp)* → cyclo[CCHCHCHCH]* + H*", "rev-vdW-DF2": [0.67, 1.19, 2.2, 4.2, 5.6], "r²SCAN+rVV10": [0.68, 1.25, 1.6, 3.7, 5.1], "optB88-vdW": [0.72, 1.24, 1.6, 3.7, 5.2], "RPBE": [0.74, 1.28, 1.2, 3.4, 4.9], "bonds_at_the_saddle": "C–H 1.89 Å", "log10_prefactor": 14.7}], "NO*": [{"step": "NO* → N* + O*", "values": "as above"}, {"step": "NO* → NO(g)", "rev-vdW-DF2": [2.66, 2.66, -10.9, -6.1, -2.8], "r²SCAN+rVV10": [2.56, 2.56, -9.8, -5.2, -2.0], "optB88-vdW": [2.6, 2.6, -10.2, -5.5, -2.3], "RPBE": [1.96, 1.96, -3.5, 0.0, 2.5], "log10_prefactor": 17.3}]}, "the_precursor_alone": {"about": "One dose and purge of the precursor on the clean face at 400 °C, in rev-vdW-DF2's simulation.", "gases_given_off_less_taken_up_per_nm2": {"H2(g)": 4.8, "NiCp(NO)(g)": -3.5, "NO(g)": 3.5, "C2H2(g)": 0.11, "CO(g)": 0.035, "N2(g)": 0.014, "CpH(g)": 0.0079}, "left_on_each_nm2": {"CCHCHC*": 1.8, "CCHCCHC*": 0.94, "CCHC*": 0.83, "CHCCHC*": 0.72}, "one_of_its_routes": "NiCp(NO)(g) → Ni(s) + CCHCCHC* + 3/2 H2(g) + NO(g)", "steps": [{"step": "NiCp(NO)(g) → NiCp(NO)*", "values": "as above"}, {"step": "NiCp(NO)* → Ni(Cp)* + NO*", "values": "as above"}, {"step": "Ni(Cp)* → Ni* + (Cp)*", "values": "as above"}, {"step": "(Cp)* → CHCHCHCHCH*", "values": "as above"}, {"step": "CHCHCHCHCH* → CHCHCCHCH* + H*", "values": "as above"}, {"step": "CHCHCCHCH* → CHCHCCHC* + H*", "values": "as above"}, {"step": "CHCHCCHC* → CCHCCHC* + H*", "values": "as above"}, {"step": "NO* → NO(g)", "values": "as above"}, {"step": "2 H* → H2*, with no saddle by assumption", "times": "3/2", "note": "Many starts of H2* fell apart as they relaxed on the learned potential PET-MAD, so the simulation lets it split and rejoin with no saddle, beside any path that has one. DFT didn't test that.", "reaction_energy_eV": {"rev-vdW-DF2": 0.82, "r²SCAN+rVV10": 0.85, "optB88-vdW": 0.79, "RPBE": 0.76}}, {"step": "H2* → H2(g)", "times": "3/2", "rev-vdW-DF2": [0.26, 0.26, 11.8, 12.2, 12.4], "r²SCAN+rVV10": [0.35, 0.35, 10.9, 11.4, 11.7], "optB88-vdW": [0.2, 0.2, 12.5, 12.7, 12.9], "RPBE": [0.0, 0.0, 13.0, 13.1, 13.1], "log10_prefactor": 14.4}, {"step": "Ni* → Ni(s)", "values": "as above"}]}, "by_thermodynamics": {"about": "Each reactant's most favourable overall reaction by itself or with the film, whatever its rate, among the calculated solids and this network's gases, by rev-vdW-DF2's free energy at 300 °C.", "NiCp(NO)": {"reaction": "NiCp(NO)(g) → Ni(s) + 13/4 C(s) + 1/2 CO2(g) + 1/2 N2(g) + 5/4 CH4(g)", "electronic energy, and free energy at 200, 300 and 400 °C with each gas at 1 bar, in eV": {"rev-vdW-DF2": [-4.15, -4.89, -5.03, -5.16], "r²SCAN+rVV10": [-4.46, -5.2, -5.34, -5.47], "optB88-vdW": [-4.29, -5.02, -5.16, -5.29], "RPBE": [-3.62, -4.35, -4.49, -4.63]}, "agreement": "The functionals agree on the sign at 300 °C, where they differ by up to 0.85 eV, or 17% of its mean size."}, "chd": {"reaction": "chd(g) → 4 C(s) + 2 CH4(g)", "electronic energy, and free energy at 200, 300 and 400 °C with each gas at 1 bar, in eV": {"rev-vdW-DF2": [-2.61, -3.19, -3.29, -3.38], "r²SCAN+rVV10": [-2.76, -3.33, -3.44, -3.53], "optB88-vdW": [-2.65, -3.22, -3.32, -3.42], "RPBE": [-2.14, -2.71, -2.81, -2.91]}, "agreement": "The functionals agree on the sign at 300 °C, where they differ by up to 0.63 eV, or 20% of its mean size."}}, "decomposition_in_the_gas": {"method": "Single points in Gaussian bases in our DFT code, on PBE0-D3(BJ) structures, for the single steps that a search with the learned potential OrbMol-v2 found likeliest. Saddles have transition-state theory's rates, and bonds that break without one a ceiling, from rejoining at every collision. The rates are for 10 Pa of the vapour in 100 Pa of N2, and are forward ones alone, so less is lost where the products rejoin. Surfaces, chains and routes of several steps aren't counted, and can be far faster. Against 5 measured rates of silanes' and aluminium alkyls' eliminations at high pressure, the rates were off by a mean factor of 18.1 in ωB97M-V, 19.8 in PBE0-D3(BJ) and 86.0 in r²SCAN-D4. As free-energy barriers, in ωB97M-V, 8 differences between them of over 0.2 eV (0.68 on average) were 29% off, and 100% had the right sign. So ωB97M-V missed our pass mark (tenfold, with differences under 50% off and 85% right in sign). No transition metal's rate was checked, nor the slowing at low pressure. These rates aren't in the simulation.", "NiCp(NO)": {"fastest_at_400_°C": "NiCp(NO) → NiCp + NO", "doubts": ["Some of these results are doubtful; see the notes after them."], "log10 of a ceiling on the calculated channels' forward rate per second at 200, 300 and 400 °C": {"ωB97M-V": [-5.5, -1.3, 1.3], "PBE0-D3(BJ)": [-10.2, -5.0, -1.4], "r²SCAN-D4": [-22.2, -14.8, -9.7], "ωB97M(2)": [-17.9, -11.3, -6.7], "CCSD(T)": [-17.3, -10.8, -6.3]}, "notes_on_the_results": {"doubts": ["ωB97M-V's energy of NiCp(NO) → NiCp + NO is 108 kJ/mol below CCSD(T)'s 351 (both electronic), so the main value is unsure."]}}, "chd": {"fastest_at_400_°C": "chd → cyclo[CH2CHCHCHCHCH] + H", "doubts": ["A molecule with a ring or a multiple bond often falls apart fastest by a shift of hydrogen, a retro-ene step or its ring's opening, which the total lacks."], "log10 of a ceiling on the calculated channels' forward rate per second at 200, 300 and 400 °C": {"ωB97M-V": [-17.9, -11.9, -7.6], "PBE0-D3(BJ)": [-15.8, -10.2, -6.2], "r²SCAN-D4": [-14.8, -9.3, -5.4], "ωB97M(2)": [-18.4, -12.3, -7.9], "CCSD(T)": [-18.5, -12.3, -8.0]}}}}, "simulated_growth": {"about": "Simulated every 25 °C. Growth is the metal's atoms a nm² in the last cycle, and counts from 0.15. It's unlimited, as in chemical vapour deposition, if it's over 30 or if a dose of the precursor by itself still deposits over a quarter as much after 200 to 1,900 s of it, on the shared steps, which lack any traps or routes that this cycle's add. That deposit may then still be changing, by tenfold or more. What one reactant deposits otherwise is named at about that share, and etching is a net loss of the metal. Such rates assume an endless supply of gas. Self-limited growth needn't be saturated, since the cycle may clear the residues that stop a reactant by itself. A window is where growth is self-limited, the metal's share of the deposit is within 9 at.% of the film's, the precursor doesn't go on depositing with its residues, and no foreign solid is named. One is named only if it's favoured at the end of every dose (in unlimited growth, of the precursor's), among the elements and the incomplete set of compounds, nearly all binary, that were calculated. The face also has to hold over one atom a nm² of each of its foreign elements, even if only in whole ligands, so a solid may be favoured within a window too. Of several, the one that gains most for each of its atoms is named, though another may be more stable. Where the cycles swing, and no solid passes that test in all of them, one that passes it in over half of them is named. All four functionals put every checked deposition from a halide, a carbonyl or RuO4 too far uphill, by about half of its enthalpy's mean size, so a lack of growth, or etching, may be false even where they agree.", "doubt": "With no Hubbard U, rev-vdW-DF2 forms NiO from its elements with a static energy of -1.50 eV, 40% less in size than r²SCAN+rVV10's -2.51, so it may miss an oxide. The precursor's carbon has no sink in the model's main runs, so any that stays shuts the face, and limits the growth by assumption. A lack of deposition by the precursor alone, or a window's upper end, is therefore no sign that it's stable. In the other limit, if its carbon can also become graphite with no barrier, which may be too easy, the precursor alone first goes on depositing at 300 °C in rev-vdW-DF2. Only bare C atoms and chains become graphite, so any other fragments can jam the face, and delay that by over 100 K. At 400 °C in RPBE the cycles don't settle, but swing, and their mean is given. Such swings need the model's uniform layer, and may not be real.", "rev-vdW-DF2": {"outcomes": {"50 °C": "no growth of Ni", "75 to 175 °C": "no growth of Ni, with solid Ni3N (which is unstable to its elements at 300 °C, and so stands for an impure film) favoured", "200 °C": "no growth of Ni", "225 °C": "self-limited growth", "250 to 525 °C": "self-limited growth, with solid C favoured", "550 to 650 °C": "self-limited growth, with solid C favoured; the precursor by itself deposits more if its residues can form Ni3C (which is unstable to its elements at 300 °C, and so stands for an impure film)"}, "°C": [100, 150, 200, 250, 300, 350, 400], "Ni in a cycle": [0, 0, 0.022, 1.1, 1.4, 1.7, 1.4], "Ni from the precursor alone, with no sink for its carbon": [0, 0, 0, 0, 0, 0, 0.005], "Ni from the precursor alone, if its residues can form solids, and its carbon graphite, with no barrier": [0, 0, 0, 0.007, 2.0, 4.2, 8.6], "earlier_cycles_that_did_grow_where_the_last_doesn't,_if_ten_or_more": {"200 °C": 14}, "C left in broken ligands by its first dose": [7.3, 8.4, 10, 12, 14, 17, 17], "at_200_°C_where_the_cycles_give_no_growth": {"left_on_each_nm2": {"NO*": 9.3, "N*": 0.072}, "most_limiting_step": "NO* → N* + O*, in the dose and purge of chd. Its barrier on the bare face is 1.33 eV. Made ten times faster both ways, it raises the growth a few cycles later from 0.022 to 0.059, the most of 20 tried that pile up no residue. Over the last 20 of 200 more cycles the mean growth is 0.15 with that haste, and 0.022 without."}}, "r²SCAN+rVV10": {"outcomes": {"50 to 150 °C": "no growth of Ni, with solid NiO favoured", "175 to 500 °C": "self-limited growth, with solid C favoured", "525 to 650 °C": "self-limited growth, with solid C favoured; the precursor by itself deposits more if its residues can form Ni3C (which is unstable to its elements at 300 °C, and so stands for an impure film)"}, "°C": [100, 150, 200, 250, 300, 350, 400], "Ni in a cycle": [0, 0, 0.68, 1.2, 1.4, 1.7, 1.9], "Ni from the precursor alone, with no sink for its carbon": [0, 0, 0.0073, 0, 0, 0, 0.0079], "Ni from the precursor alone, if its residues can form solids, and its carbon graphite, with no barrier": [0, 0, 0.0084, 0, 4.9, 4.8, 15], "C left in broken ligands by its first dose": [7.8, 7.5, 8.3, 11, 18, 18, 18], "at_150_°C_where_the_cycles_give_no_growth": {"left_on_each_nm2": {"NO*": 9.5, "H*": 0.1}, "most_limiting_step": "NO* → NO(g), in the dose and purge of NiCp(NO). Its barrier on the bare face is 2.56 eV. Made ten times faster both ways, it raises the growth a few cycles later from 0.0014 to 0.0039, the most of 8 tried that pile up no residue. Over the last 20 of 200 more cycles the mean growth is 0.0047 with that haste, and 0.0014 without."}}, "optB88-vdW": {"outcomes": {"50 to 150 °C": "no growth of Ni, with solid Ni3N (which is unstable to its elements at 300 °C, and so stands for an impure film) favoured", "175 to 200 °C": "no growth of Ni, with solid C favoured", "225 °C": "self-limited growth", "250 to 450 °C": "self-limited growth, with solid C favoured", "475 to 500 °C": "no growth of Ni, with solid C favoured", "525 °C": "self-limited growth, with solid C favoured", "550 to 650 °C": "self-limited growth, with solid C favoured; the precursor by itself deposits more if its residues can form Ni3C (which is unstable to its elements at 300 °C, and so stands for an impure film)"}, "°C": [100, 150, 200, 250, 300, 350, 400], "Ni in a cycle": [0, 0, 0.007, 2.1, 2.9, 2.6, 1.9], "Ni from the precursor alone, with no sink for its carbon": [0, 0, 0, 0, 0, 0, 0], "Ni from the precursor alone, if its residues can form solids, and its carbon graphite, with no barrier": [0, 0, 0, 0, 0.023, 4.1, 7.9], "C left in broken ligands by its first dose": [7.5, 9.2, 11, 12, 16, 18, 18], "at_200_°C_where_the_cycles_give_no_growth": {"left_on_each_nm2": {"CHCCHC*": 2.1, "NO*": 1.4, "CCHCCHC*": 0.79, "CCHCHCCHC*": 0.43}, "most_limiting_step": "The face is still slowly filling with C, of which the doses remove less than they bring."}}, "RPBE": {"outcomes": {"50 to 75 °C": "no growth of Ni, with solid C favoured", "100 °C": "no growth of Ni", "125 to 325 °C": "no growth of Ni, with solid C favoured", "350 to 375 °C": "self-limited growth, with solid C favoured", "400 to 550 °C": "self-limited growth, with solid C favoured; the precursor by itself deposits more if its residues can form Ni3C (which is unstable to its elements at 300 °C, and so stands for an impure film)", "575 to 600 °C": "self-limited growth, with solid C favoured", "625 to 650 °C": "self-limited growth"}, "°C": [100, 150, 200, 250, 300, 350, 400], "Ni in a cycle": [0.0055, 0, 0.0093, 0, 0.017, 0.18, 0.91], "Ni from the precursor alone, with no sink for its carbon": [0.0054, 0, 0, 0, 0, 0.018, 0.01], "the same if its residues can form solids": [0.0054, 0, 0, 0.013, 0, 0.028, 0.25], "Ni from the precursor alone, if its residues can form solids, and its carbon graphite, with no barrier": [0.0054, 0, 0.021, 0.036, 0.24, 1.7, 7.5], "where_the_layer_swings_from_cycle_to_cycle_so_that_the_last_ones'_mean_is_given": "400 °C", "C left in broken ligands by its first dose": [0.032, 0.86, 4.3, 4.9, 6.8, 9.4, 8.8], "at_325_°C_where_the_cycles_give_no_growth": {"left_on_each_nm2": {"CCHCHCCHC*": 2.9, "C2*": 0.28, "CCHCHC*": 0.17, "CCHCCHC*": 0.098}, "most_limiting_step": "C2H2* → C2H2(g), in the dose and purge of chd. Its barrier on the bare face is 1.99 eV. Made ten times faster both ways, it raises the growth a few cycles later from 0.06 to 0.43, the most of 18 tried that pile up no residue. Over the last 20 of 200 more cycles the mean growth is 0.48 with that haste, and 0.06 without."}}, "rev-vdW-DF2, if every adsorbate crowds every other": {"50 to 150 °C": "no growth of Ni, with solid Ni3N (which is unstable to its elements at 300 °C, and so stands for an impure film) favoured", "175 °C": "no growth of Ni, with solid C favoured", "200 °C": "no growth of Ni, with solid Ni3N (which is unstable to its elements at 300 °C, and so stands for an impure film) favoured", "225 °C": "self-limited growth", "250 to 450 °C": "self-limited growth, with solid C favoured", "475 to 525 °C": "no growth of Ni, with solid C favoured", "550 to 575 °C": "no growth of Ni, with solid C favoured; the precursor by itself deposits more if its residues can form Ni3C (which is unstable to its elements at 300 °C, and so stands for an impure film)", "600 to 650 °C": "self-limited growth, with solid C favoured; the precursor by itself deposits more if its residues can form Ni3C (which is unstable to its elements at 300 °C, and so stands for an impure film)"}}, "one_simulated_cycle": {"about": "Cycle 100 of rev-vdW-DF2's simulation at 225 °C, on each nm². Only the largest amounts are given.", "doses": [{"dose": "NiCp(NO)", "gases_given_off_less_taken_up": {"H2(g)": 0.28, "NiCp(NO)(g)": -0.23, "N2(g)": 0.06, "CpH(g)": 0.028, "NO(g)": 0.027}, "left_after_its_purge": {"NO*": 8.1, "N*": 0.57, "CCHCCHC*": 0.18, "O*": 0.14}}, {"dose": "chd", "gases_given_off_less_taken_up": {"chd(g)": -13000000, "C6H6(g)": 13000000, "H2(g)": 13000000, "cyclo[CH2CH2CH2CH2CHCH](g)": 2.0, "H2O(g)": 0.2, "CpH(g)": 0.18, "NH3(g)": 0.08}, "left_after_its_purge": {"NO*": 7.9, "N*": 0.69, "O*": 0.14}}]}, "simulated_window_up_to_400_°C": {"rev-vdW-DF2": "225 °C", "r²SCAN+rVV10": "none", "optB88-vdW": "225 °C", "RPBE": "none", "agreement": "The functionals disagree on whether there is one.", "rev-vdW-DF2, if every adsorbate crowds every other": "225 °C", "what the precursor's own deposition leaves of each window if its carbon can also become graphite with no barrier": {"rev-vdW-DF2": "225 °C", "optB88-vdW": "225 °C"}, "caveat": "Within rev-vdW-DF2's window, a long dose of the precursor by itself favours solid C. It might go on decomposing on that solid, which the model can't show, so a real window may end far lower.", "solids_within_a_cycle": "At 225 °C rev-vdW-DF2 favours solid C after NiCp(NO), by 1.03 eV an atom. The model keeps such atoms on top, for another dose to remove, so a real film may be less pure, or that solid.", "self-limited growth, without the window's other conditions": {"rev-vdW-DF2": "225 to 400 °C", "r²SCAN+rVV10": "175 to 400 °C", "optB88-vdW": "225 to 400 °C", "RPBE": "350 to 400 °C"}}}